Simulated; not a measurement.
{"formula": "C6H9N3S", "space_group": "P-1", "property": "spin–orbit splittings at the band edges", "method": {"name": "r²SCAN with spin–orbit coupling", "program": "dft", "known_error": "In our tests on 11 semiconductors with no atom heavier than tellurium, r²SCAN's split-off energies were typically 5% under the measured ones (in Carrier and Wei, arXiv:cond-mat/0403409), while its gaps are usually too narrow, and its spin splittings have had only one test against measurement (Sakano et al., arXiv:1205.3005)."}, "notes": ["The bands, and so the gap, were made self-consistent with spin–orbit coupling, with no atom moved.", "The crystal has an inversion, which with time reversal keeps every level twofold, so no band's spins are split.", "Coordinates of k are in the reciprocal axes of the conventional cell.", "The remaining notes are on the crystal's structure and ground state.", "In a crystal of molecules, the gap in r²SCAN+rVV10 was typically 35 to 45% narrower than by G₀W₀ in our tests."], "structure": {"cell": {"a": 8.358, "b": 9.152, "c": 10.563, "alpha": 66.73, "beta": 73.53, "gamma": 76.2}, "sites": [["C", "2i", 0.0701, 0.3691, 0.3387], ["C", "2i", 0.0743, 0.2417, 0.9742], ["C", "2i", 0.0899, 0.7064, 0.0388], ["C", "2i", 0.0998, 0.6361, 0.6167], ["C", "2i", 0.1442, 0.2295, 0.3052], ["C", "2i", 0.1456, 0.144, 0.8914], ["C", "2i", 0.2178, 0.6064, 0.9659], ["C", "2i", 0.2317, 0.5099, 0.5804], ["C", "2i", 0.2526, 0.7563, 0.1831], ["C", "2i", 0.2678, 0.8477, 0.5869], ["C", "2i", 0.3211, 0.0599, 0.8718], ["C", "2i", 0.3259, 0.1851, 0.2486], ["H", "2i", 0.1349, 0.4631, 0.3288], ["H", "2i", 0.1343, 0.2689, 0.0384], ["H", "2i", 0.1292, 0.9327, 0.267], ["H", "2i", 0.1395, 1.0169, 0.6767], ["H", "2i", 0.159, 0.582, 0.8977], ["H", "2i", 0.1698, 0.4078, 0.6011], ["H", "2i", 0.2666, 0.4931, 0.0394], ["H", "2i", 0.2988, 0.5495, 0.4704], ["H", "2i", 0.3236, 0.8332, 0.3102], ["H", "2i", 0.3276, 0.6663, 0.9022], ["H", "2i", 0.3273, 0.4702, 0.644], ["H", "2i", 0.3275, 0.9492, 0.8539], ["H", "2i", 0.3455, 0.161, 0.1515], ["H", "2i", 0.3491, 0.0379, 0.5864], ["H", "2i", 0.3723, 0.0317, 0.9643], ["H", "2i", 0.3945, 0.2827, 0.2269], ["H", "2i", 0.3808, 0.0771, 0.3244], ["H", "2i", 0.4022, 0.1373, 0.7818], ["N", "2i", 0.0289, 0.1396, 0.3283], ["N", "2i", 0.0342, 0.1356, 0.828], ["N", "2i", 0.1117, 0.7719, 0.1297], ["N", "2i", 0.1219, 0.7791, 0.6224], ["N", "2i", 0.234, 0.8517, 0.2555], ["N", "2i", 0.249, 0.9765, 0.6202], ["S", "2i", 0.4279, 0.6281, 0.1606], ["S", "2i", 0.4541, 0.7724, 0.5064]], "relaxed_in": "r²SCAN+rVV10", "starting_structure": "a measured one from the Crystallography Open Database"}, "values": {"r²SCAN_gap_without_the_coupling_eV": 2.87, "r²SCAN_gap_with_the_coupling_eV": 2.87, "valence_top_at": "zone-boundary point k = (0.5, 0.5, 0)", "conduction_bottom_at": "zone-boundary point k = (0, 0.5, 0.5)", "valence_spin_splitting_meV": 0, "valence_spin_splitting_coefficient_α_eV_Å": 0, "conduction_spin_splitting_meV": 0, "conduction_spin_splitting_coefficient_α_eV_Å": 0}, "ground_state": {"method": "r²SCAN+rVV10", "program": "dft", "energy_above_hull_meV_per_atom": 179, "magnetic_order": "none"}, "notes_on_the_results": {"notes": ["Without the coupling, neither edge is a threefold level that lies clear of the other bands, so no split-off energy is given.", "The remaining notes are on the crystal's structure and ground state.", "Its volume ends 6% smaller than in the measured structure from which it began. The calculation leaves out thermal and zero-point expansion."]}, "run_times": {"this_property": ["r²SCAN single point, 2 runs (76 atoms): 8 s (18 k-points) and 50 s (60 k-points) on 16 vCPUs.", "r²SCAN single point with band energies, 2 runs (76 atoms, 18 k-points): 38 s (bands at 40 k-points) and 50 s (bands at 77 k-points) on 16 vCPUs (Intel Xeon).", "r²SCAN+SOC single point with band energies (76 atoms, 18 k-points, with a search for the band edges over many further k-points): 28 s on 16 vCPUs (Intel Xeon).", "Together these used 46 vCPU-minutes."]}}